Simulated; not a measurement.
{"formula": "Mg2PdGa6", "space_group": "C2/m", "property": "plasma frequency and Fermi velocity", "method": {"name": "r²SCAN", "program": "The DFT code and BoltzTraP2 26.3.1", "known_error": "In our tests on 28 metals, its plasma frequencies missed the measured ones by 13% in the median and were mostly too high, most of all in the magnets Fe and FeSn, at 1.7 and 2.6 times the measured."}, "notes": ["BoltzTraP2 interpolated the bands from 2613 irreducible k-points. The sums over the Fermi surface are at 300 K, without spin–orbit coupling. The plasma frequency is Drude's, unscreened. All electrons are taken to have one mean free path λ, which isn't calculated. Correlations that make electrons heavier are left out."], "values": {"plasma_frequency_eV": 6.45, "rms_fermi_velocity_1e5_m_per_s": 9.51, "resistivity_times_mean_free_path_1e-16_ohm_m2": 11.7, "lowest_plasma_frequency_eV": 5.78, "highest_plasma_frequency_eV": 6.89, "resistivity_times_mean_free_path_along_best_axis_1e-16_ohm_m2": 10.6, "resistivity_times_mean_free_path_along_worst_axis_1e-16_ohm_m2": 13.6}, "structure": {"cell": {"a": 9.413, "b": 5.367, "c": 6.252, "beta": 90.08}, "sites": [["Mg", "4i", 0.3348, 0, 0.0892], ["Pd", "2a", 0, 0, 0], ["Ga", "4i", 0.1704, 0, 0.6731], ["Ga", "8j", 0.0863, 0.2561, 0.3289]], "relaxed_in": "r²SCAN", "starting_structure": "a calculated one from the Alexandria database"}, "ground_state": {"method": "r²SCAN", "program": "dft", "energy_above_hull_meV_per_atom": 57, "magnetic_order": "none"}, "notes_on_the_results": {"notes": ["The plasma frequency is 6.89 eV at 2° from a, 6.62 along b and 5.78 at 2° from the normal to the ab plane, with a root mean square of 6.45. On their own k-mesh, these sums have 0.31 states per eV and atom at the Fermi level.", "The resistivity times λ is 10.6 × 10⁻¹⁶ Ω m² at 2° from a, 11.3 along b and 13.6 at 2° from the normal to the ab plane, with a harmonic mean of 11.7.", "The remaining notes are on the crystal's structure and ground state.", "The crystal's structure is within 0.1 Å of space group P-3m1."]}, "run_times": {"this_property": ["r²SCAN single point with band energies, 8 runs (9 atoms, 300 k-points): from 11 s (bands at 140 k-points) to 23 s (bands at 1,307 k-points) on 16 vCPUs (AMD EPYC), summing to 2.2 min.", "BoltzTraP2, band interpolation and Boltzmann transport, 4 runs (9 atoms, 5 bands): from 9 s (355 irreducible k-points) to 39 s (2,613 irreducible k-points) on 4 vCPUs (AMD EPYC), summing to 71 s.", "Together these used 40 vCPU-minutes."]}}